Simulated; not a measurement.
{"material": "amorphous La₂O₃", "defect": "N in place of O", "method": "These results are calculated by density functional theory, in the hybrid HSE06 unless a key names another functional. The film is modelled by 6 periodic cells, with no surface, which were chosen from 9 for a low energy and a wide gap. First the learned potential PET-MAD-S 1.6 quenched them from the melt at about 400 K/ps, with springs to keep hot anions from pairing. r²SCAN then aged each by keeping whichever of over 100 local disturbances lowered it, and r²SCAN+rVV10 relaxed it to zero stress. Plain r²SCAN then relaxed its atoms once more. Each site is a random O atom of a cell. The film only relaxes about the defect, and isn't melted or annealed with it, so an impurity that was there during growth may be bonded otherwise. Our plane-wave PAW DFT code relaxed each charge at fixed volume and spin, first in r²SCAN (500 eV) from distorted starts and from the neighbouring charges' structures, and then in HSE06 (450 eV) from the best of those, at Γ. Spin–orbit coupling and zero-point motion are left out. Charged cells have Kumagai and Oba's correction, and vertical levels that of Gake et al., both in our own code, with the film's dielectric constants from perturbation theory in r²SCAN, at Γ in one to three of its cells.", "known_error": "In our tests, mostly on vacancies, H and main-group guests in oxides and nitrides, a site's thermodynamic level in HSE06 moved by 0.05 eV in VASP at the same structures (root mean square), by 0.2 in a cell four times as large, and by 0.2 with 60% more starts, which moved a mean of six sites by 0.1. Most hardly moved, and a few by 1 eV or more. Those starts moved HSE06's vertical levels by 0.4 eV, and formation energies in both HSE06 and r²SCAN by 0.2, apart from two sites in Si₃N₄. Where we compared them, HSE06's gaps of such cells lay from about 1.5 eV under measured ones (SiO₂ and AlN) to about 1 over (Nb₂O₅), so whether a level near an edge is in a real film's gap isn't settled.", "check_against_measurements": "In HSE06, eleven vertical levels in amorphous oxides were 0.9 eV from measured absorption, photoemission and detrapping energies (root mean square), which misses our bar of 0.6, though an absorption also has the attraction that these leave out. The error in a change was 1.2 eV, against 2.1 for predicting none. HSE06's thermodynamic levels in two silicate glasses failed against redox potentials in melts: under 80% of pairs were in order, and changes were worse than predicting none. A melt compensates each charge and these cells don't, and the errors follow the defect's charge, by about 1 eV for each unit.", "definitions": "A level is the Fermi level at which two relaxed charges are equal in energy, whatever barrier lies between them. A vertical level keeps the atoms of its first charge, and has no attraction between electron and hole. Each method's edges are its own highest filled and lowest empty levels of the same cell with nothing added. They can be tail states, and they and the film's own traps can lie on the miscoordinated atoms that a fast quench leaves. U is the level at which a charge gains an electron less that at which it loses one. It is given only at sites where every carrier is on or beside the defect, so its mean needn't be the difference of the mean levels. A carrier counts as spread if under about half of it lies in a sphere of 15 atoms' volume. So small a cell can't hold a shallow, hydrogen-like state. A state with no unpaired electron is spin-restricted. Each method has its own state of each charge, which is the lowest that it found, except that one with a spread carrier has to be 0.7 eV lower to count, and one with a carrier trapped elsewhere 0.5 eV. Charges that weren't tried can be lower, as the film itself can trap further carriers. A bond is any contact within 0.45 Å of the covalent radii's sum that no third atom bridges at over 80°. Formation energies have the Fermi level at the method's own valence edge, and exchange atoms with N₂ molecules and O₂ molecules. They leave out what the glass itself gained, where undoing the defect shows a gain. An atom's spin or share is that in its Voronoi cell.", "charges_tried": ["+1", "0", "−1"], "site": "5 of 6", "place_angstrom": [6.52, 4.14, 2.39], "bonds_of_the_O_that_was_there_in_r2scan": "La at 2.36, La at 2.39, La at 2.42, La at 2.70 Å", "the_host_cells_atoms_by_number_of_bonds_in_r2scan": {"La": {"5": 8, "6": 17, "7": 15, "8": 2}, "O": {"3": 3, "4": 47, "5": 12, "6": 1}}, "structure_before_relaxing_made_from_the_r2scan_host": {"lattice_angstrom": [[12.421, 0.421, 0.186], [0.425, 12.312, 0.241], [0.185, 0.238, 12.143]], "positions_angstrom": {"La1": [4.16, 7.69, 5.84], "La2": [9.65, 11.9, 9.86], "La3": [10.95, 7.91, 4.19], "La4": [7.41, 8.99, 4.88], "La5": [1.46, 9.87, 4.12], "La6": [0.98, 8.54, 7.6], "La7": [1.62, 6.64, 2.17], "La8": [3.49, 9.17, 10.96], "La9": [10.35, 8.55, 9.67], "La10": [2.48, 11.75, 0.96], "La11": [3.89, 10.97, 7.68], "La12": [0.43, 1.17, 6.45], "La13": [2.88, 1.97, 9.9], "La14": [11.09, 0.85, 3.43], "La15": [5.96, 11.67, 10.76], "La16": [8.38, 11.49, 2.75], "La17": [4.83, 6.02, 12.04], "La18": [8.47, 5.75, 6.68], "La19": [6.52, 2.39, 9.13], "La20": [6.88, 8.6, 8.55], "La21": [10.77, 6.17, 0.32], "La22": [4.8, 8.68, 2.32], "La23": [4.47, 5.54, 8.35], "La24": [11.04, 4.44, 4.1], "La25": [4.81, 12.5, 3.65], "La26": [1.34, 4.95, 6.2], "La27": [11.62, 10.38, 1.04], "La28": [1.58, 5.58, 10.2], "La29": [1.01, 11.6, 9.94], "La30": [7.2, 2.44, 3.92], "La31": [7.65, 8.65, 12.23], "La32": [7.83, 6.08, 2.73], "La33": [10.48, 10.85, 6.29], "La34": [9.29, 2.31, 6.63], "La35": [1.57, 3.12, 1.08], "La36": [8.09, 5.39, 10.48], "La37": [11.13, 4.41, 8.86], "La38": [4.08, 2.4, 6.28], "La39": [5.24, 2.47, 0.69], "La40": [7.07, 12.0, 6.69], "La41": [11.02, 2.14, 12.18], "La42": [4.62, 4.96, 3.65], "O43": [3.0, 7.71, 3.79], "O44": [6.21, 4.19, 10.94], "O45": [0.93, 1.55, 11.61], "O46": [8.65, 6.51, 12.48], "O47": [6.22, 6.57, 7.38], "O48": [10.91, 5.13, 6.61], "O49": [0.17, 11.58, 5.33], "O50": [8.94, 6.93, 8.77], "O51": [10.26, 6.12, 2.58], "O52": [5.58, 9.43, 6.55], "O53": [8.47, 3.92, 8.38], "O54": [4.4, 3.28, 8.46], "O55": [2.92, 3.92, 11.28], "O56": [3.86, 4.99, 5.91], "O57": [12.84, 6.0, 4.26], "O58": [6.54, 7.21, 10.6], "O59": [2.16, 9.82, 9.03], "O60": [6.74, 2.1, 6.32], "O61": [6.37, 0.97, 2.03], "O62": [1.81, 2.81, 5.64], "O63": [5.86, 7.16, 4.21], "O64": [1.36, 10.24, 11.85], "O65": [5.23, 9.75, 0.22], "O66": [5.13, 9.86, 9.39], "O67": [8.86, 0.67, 4.42], "O68": [4.46, 12.48, 5.9], "O69": [12.52, 8.84, 2.68], "O70": [11.47, 10.37, 8.65], "O71": [3.43, 11.86, 10.85], "O72": [0.65, 5.27, 0.39], "O73": [5.96, 6.87, 1.39], "O74": [3.56, 6.82, 10.21], "O75": [2.58, 9.47, 6.21], "O76": [9.76, 10.01, 4.17], "O77": [1.96, 0.55, 8.1], "O78": [4.83, 2.62, 4.08], "O79": [1.05, 4.01, 8.54], "O80": [11.15, 2.11, 8.19], "O81": [6.75, 11.35, 4.43], "O82": [8.04, 13.15, 10.68], "O83": [10.39, 4.28, 11.19], "O84": [0.61, 11.32, 2.32], "O85": [4.95, 1.61, 10.93], "O86": [12.11, 9.07, 5.85], "O87": [11.63, 2.87, 2.13], "O88": [8.2, 9.97, 10.22], "O89": [8.64, 4.17, 4.69], "O90": [7.45, 9.22, 2.36], "O91": [10.29, 12.47, 1.75], "O92": [10.29, 8.6, -0.15], "O93": [3.28, 4.7, 1.86], "O94": [2.38, 6.64, 7.57], "O95": [11.16, 2.42, 5.19], "O96": [3.21, 1.4, 1.52], "O97": [11.44, 12.35, 11.29], "O98": [5.79, 12.6, 8.54], "O99": [9.22, 12.53, 7.67], "O100": [3.27, 7.61, 0.82], "O101": [3.46, 10.71, 2.91], "O102": [8.82, 7.14, 4.86], "O103": [11.84, 6.82, 9.96], "O104": [8.43, 9.8, 6.94], "N105": [6.52, 4.14, 2.39]}}, "gap_in_hse06_ev": 4.7, "gap_in_r2scan_ev": 3.69, "levels": [{"charges": "+1/0", "above_valence_edge_in_hse06_ev": 2.8, "below_conduction_edge_in_hse06_ev": 1.9, "above_valence_edge_in_r2scan_ev": 1.85}, {"charges": "0/−1", "above_valence_edge_in_hse06_ev": 2.04, "below_conduction_edge_in_hse06_ev": 2.66, "above_valence_edge_in_r2scan_ev": 1.38}, {"charges": "+1/−1", "above_valence_edge_in_hse06_ev": 2.42, "below_conduction_edge_in_hse06_ev": 2.28, "above_valence_edge_in_r2scan_ev": 1.62}], "vertical_levels": [{"from_charge": "0", "to_charge": "+1", "above_valence_edge_in_hse06_ev": 0.33, "below_conduction_edge_in_hse06_ev": 4.37}, {"from_charge": "0", "to_charge": "−1", "above_valence_edge_in_hse06_ev": 3.13, "below_conduction_edge_in_hse06_ev": 1.56}, {"from_charge": "−1", "to_charge": "0", "above_valence_edge_in_hse06_ev": 1.02, "below_conduction_edge_in_hse06_ev": 3.67}], "u_by_charge_in_hse06_ev": {"0": -0.76}, "states_in_hse06": [{"charge": "+1", "unpaired_electrons": 0, "carriers": "on or beside the defect", "lowest_of_the_charges_tried_at_fermi_levels": "below 2.42 eV", "formation_energy_in_hse06_ev": 2.6, "formation_energy_in_r2scan_ev": 3.43, "correction_included_in_hse06_ev": 0.06, "bonds_of_the_added_N": "O at 1.43, La at 2.30, La at 2.45, La at 2.51, La at 2.71 Å", "new_bonds_between_anions": ["O73–N105 at 1.43 Å"], "unpaired_electrons_tried_in_either_method": [0, 2], "starts": {"HSE06": 2, "r²SCAN": 16}, "largest_force_ev_per_angstrom": 0.042, "relaxed_positions_of_atoms_that_moved_over_0.15_angstrom": {"La17": [4.64, 5.85, 11.92], "O43": [2.92, 7.89, 3.74], "O58": [6.46, 7.24, 10.8], "O63": [5.7, 7.07, 4.08], "O73": [5.92, 5.0, 1.53], "O81": [6.72, 11.19, 4.34], "O90": [7.3, 8.65, 2.32], "O93": [3.04, 4.71, 1.98], "O100": [3.52, 7.51, 0.85], "O103": [11.74, 6.74, 10.04]}}, {"charge": "0", "unpaired_electrons": 1, "carriers": "on or beside the defect", "formation_energy_in_hse06_ev": 5.4, "formation_energy_in_r2scan_ev": 5.29, "bonds_of_the_added_N": "La at 2.41, La at 2.46, La at 2.52, La at 2.69 Å", "atoms_with_most_spin": [{"atom": "N105", "spin": 0.84}], "unpaired_electrons_tried_in_either_method": [1], "starts": {"HSE06": 1, "r²SCAN": 12}, "largest_force_ev_per_angstrom": 0.03}, {"charge": "−1", "unpaired_electrons": 0, "lowest_of_the_charges_tried_at_fermi_levels": "above 2.42 eV", "formation_energy_in_hse06_ev": 7.44, "formation_energy_in_r2scan_ev": 6.67, "correction_included_in_hse06_ev": 0.06, "bonds_of_the_added_N": "La at 2.32, La at 2.36, La at 2.37, La at 2.63 Å", "unpaired_electrons_tried_in_either_method": [0], "starts": {"HSE06": 1, "r²SCAN": 8}, "largest_force_ev_per_angstrom": 0.02, "relaxed_positions_of_atoms_that_moved_over_0.15_angstrom": {"O70": [11.39, 10.26, 8.59], "O89": [8.71, 4.09, 4.85]}}]}